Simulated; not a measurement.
{"formula": "SrCa2BiN", "space_group": "P4/mmm", "property": "band gap under pressure", "method": {"name": "r²SCAN+rVV10, from cells of slightly less and more volume with the shape and atoms relaxed, at 0 K", "program": "dft", "known_error": "In our tests of r²SCAN on nine mostly stiff crystals without moments, the gap's dE/d ln V was on average 1.0 eV from the measured one and its dE/dP 7 meV per GPa, though a soft crystal's error per GPa can be many times that."}, "notes": ["The remaining notes are on the crystal's structure and ground state.", "The ground state's two gaps alone don't show whether spin–orbit coupling has inverted the bands.", "Without spin–orbit coupling, the gap in r²SCAN+rVV10 of a compound of Pb, Bi or Po can be far wider than the real one, as it is in PbTe and Bi₂Te₃.", "With spin–orbit coupling a gap in r²SCAN+rVV10 is usually too narrow, unless the bands are inverted, so it needn't be nearer the real one than the gap without."], "caution": "Some of these results are doubtful; see the notes after them.", "structure": {"cell": {"a": 4.905, "c": 5.155}, "sites": [["Sr", "1a", 0, 0, 0], ["Ca", "2e", 0, 0.5, 0.5], ["Bi", "1c", 0.5, 0.5, 0], ["N", "1b", 0, 0, 0.5]], "relaxed_in": "r²SCAN+rVV10", "starting_structure": "a calculated one from the Alexandria database"}, "values": {"gap_slope_with_pressure_meV_per_GPa": -9.8, "gap_slope_with_log_volume_eV": 0.55, "least_direct_gap_slope_with_log_volume_eV": 0.55, "hydrostatic_bulk_modulus_GPa": 56.5}, "ground_state": {"method": "r²SCAN+rVV10", "program": "dft", "energy_above_hull_meV_per_atom": 20, "band_gap_eV": 0.48, "band_gap_with_spin_orbit_eV": 0.18, "magnetic_order": "none"}, "notes_on_the_results": {"notes": ["With 2% less and more volume (steps of 0.02 in ln V), and the shape and atoms relaxed, the pressure changes by +1.18 and −1.08 GPa, which is a bulk modulus of 56.5 GPa. Each 1% of volume changes a by 0.32% and c by 0.36%.", "The r²SCAN+rVV10 gap changes by −14 meV when squeezed and by +9 meV when stretched, so dE/d ln V is 0.55 eV and dE/dP is −9.8 meV per GPa.", "The gap stays direct, so the least direct gap has nearly the same slope.", "A slope of under 1 eV in the volume is within the method's error, so even its sign is unsure.", "Spin–orbit coupling more than halves the gap in r²SCAN+rVV10, so these values, which leave it out, may be far off."]}, "run_times": {"this_property": ["r²SCAN+rVV10 relaxation in a fixed cell, 5 runs (5 atoms, 320 k-points, 1 step): 8 to 11 s each on 4 vCPUs (AMD EPYC), summing to 47 s.", "r²SCAN+rVV10 single point with band energies, 3 runs (5 atoms, 192 k-points, bands at 42 k-points): 10 s each on 4 vCPUs (AMD EPYC), summing to 30 s.", "Together these used 5.1 vCPU-minutes."]}}